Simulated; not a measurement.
{"formula": "CuAlSeS", "space_group": "I2_12_12_1", "property": "point defect", "of": {"defect": "Si on Al's site"}, "method": {"name": "DD-RSH-CAM supercell at one k-point, with the atoms held where r²SCAN left them after a search in PBEsol, and corrected for its size", "program": "VASP 6.6.1, with our DFT code for the band gap and the permittivities, and pydefect 0.10.1 for the correction", "known_error": "Seventeen donors' levels were 0.19 eV from measured ones on average, but the six deeper than 0.1 eV were 0.4 off and the worst 1.7."}, "notes": ["Charges from +1 to −1 were calculated, in a supercell of 48 atoms whose images lie 10.2 Å apart. There, at one mean-value k-point, away from Γ, VASP relaxed twelve defect structures with PBEsol, and then, with r²SCAN, the best at each charge that the defect held. A relaxation stops, often at its first step in the second functional, once it is predicted to gain under 4 meV more in the first or 8 meV in the second, and that gain is counted. One that runs out of steps may have up to 50 meV left. The size correction (after Kumagai and Oba) uses a static permittivity of 8.3 to 8.6 by axis.", "Only the nearest neighbours are listed, so longer bonds may be left out.", "The remaining notes are on the crystal's structure and ground state.", "r²SCAN puts Cu's and Ag's filled d levels too high, so such a compound's gap is typically 0.6 to 1.1 eV too narrow, and can close."], "structure": {"cell": {"a": 5.447, "b": 5.436, "c": 10.765}, "sites": [["Cu", "4c", 0, 0.25, 0.1395], ["Al", "4c", 0, 0.25, 0.6297], ["Se", "4b", 0.25, 0.4978, 0], ["S", "4a", 0.2614, 0, 0.25]], "relaxed_in": "r²SCAN", "starting_structure": "a calculated one from the Materials Project"}, "values": {"host_band_gap_eV": 3.35, "stable_charges": [1, -1], "transition_levels": [{"charges": "+1/-1", "above_valence_band_eV": 2.63, "below_conduction_band_eV": 0.72}]}, "ground_state": {"method": "r²SCAN", "program": "our DFT code", "energy_above_hull_meV_per_atom": 9, "magnetic_order": "none"}, "notes_on_the_results": {"notes": ["VASP then ran DD-RSH-CAM on three of the defect's structures and on the perfect cell, with the atoms held. Those are the states that were stable in r²SCAN or might become so, and the hybrid hasn't tested any other charge. The valence-band top is the perfect cell's highest level, moved by r²SCAN's step from its k-point to the true top, and the gap of 3.4 eV is DD-RSH-CAM's by our DFT code. DD-RSH-CAM's share of exact exchange falls from 100% at short range to 16% at long range, which is the inverse of the crystal's electronic permittivity, and is half way between at 0.4 Å. In our tests DD-RSH-CAM gives Cu₂O its measured gap, but makes those of CuCl, CuBr and CuI 0.5 to 0.8 eV too wide.", "As the Fermi level rises through the gap, the defect's charge goes from +1 to −1. (+1/−1) lies 2.63 eV above the valence-band top and 0.72 eV below the conduction-band bottom. It takes more than one electron at once (negative U), and there the charge 0 lies 0.13 eV higher.", "Counting from the valence-band top, the study from r²SCAN's energies, in HSE06's gap of 2.6 eV, has (+1/−1) at 2.06 eV. That puts (+1/−1) 0.57 eV below HSE06's conduction-band bottom.", "At a charge of +1, it has 2 S at 2.19 Å and 2 Se at 2.31 Å, where Al had 2 S at 2.28 Å and 2 Se at 2.38 Å. At a charge of −1, it has 2 S at 2.29 to 2.34 Å, 1 Se at 2.41 Å, 2 Cu at 2.57 to 2.72 Å and 1 Al at 2.72 Å, where Al had 2 S at 2.28 Å and 2 Se at 2.38 Å (of which 1 Se is now 3.66 Å away), and lies 1.4 Å off the site."]}, "run_times": {"this_property": ["Our DFT code, r²SCAN DFPT permittivity and Born charges with their ground state (8 atoms, 96 k-points, further k-points of its own for the field's response): 18 s on 16 vCPUs (AMD EPYC).", "Our DFT code, RPA@r²SCAN dielectric matrix at one q-point with its ground state (8 atoms, 4 k-points, 665 empty bands, 150 eV screening cutoff): 11 s on 16 vCPUs (AMD EPYC).", "Our DFT code, DD-RSH-CAM single point (8 atoms, 75 k-points): 47 s on 16 vCPUs (AMD EPYC).", "Our DFT code, DD-RSH-CAM's screened stand-in single point with band energies (8 atoms, 75 k-points, bands at 3 k-points): 65 s on 16 vCPUs (AMD EPYC).", "Our DFT code, r²SCAN single point (8 atoms, 72 k-points): 6 s on 4 vCPUs (AMD EPYC 9R45).", "Our DFT code, HSE06 single point with band energies (8 atoms, 75 k-points, bands at 3 k-points): 55 s on 16 vCPUs (AMD EPYC).", "Our DFT code, r²SCAN single point with band energies (8 atoms, 128 k-points, bands at 4 k-points): 11 s on 4 vCPUs (AMD EPYC).", "Our DFT code, r²SCAN DFPT Γ-point phonons, permittivity and Born charges with their ground state (8 atoms, 96 k-points, further k-points of its own for the field's response): 32 s on 16 vCPUs (AMD EPYC).", "pydefect, finite-size charge corrections, 21 runs: 2 to 3 s each on 4 vCPUs, summing to 43 s.", "Its runs, timed or not, include those on the perfect crystal, and the semilocal search for the defect's structures."]}}